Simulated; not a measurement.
{"material": "amorphous SiO₂/largely crystalline HfO₂ with an oxide layer of 75% Lu and 25% La", "family": "dipole layers between amorphous silica and largely crystalline hafnia", "design": {"dopant": "La", "codopant": "Lu", "share": 75}, "added_cations_1e14_per_cm2": {"La": 1.81, "Lu": 5.44}, "method": "Learned potentials made this structure. NEP89 quenched the two films, and PET-MAD relaxed them, and then, with every mass set to 25 u, melted the middle of the stack at 5000 K, held it at 3200 K for 4.5 ps, cooled it to 1400 K in 9 ps and then to 100 K, and relaxed it. r²SCAN at 500 eV (PAW, Γ point, dipole correction) then relaxed it for up to 12 steps, towards 0.12 eV/Å. Atoms tagged 0 stayed where the potentials put them, and those tagged 2 moved as one body. The undoped stacks' and crystalline oxides' values were calculated beforehand in the DFT code, with the same PAW files. A threshold shift is the vacuum step of a blank, which is the same stack with a layer of HfO₂, less this stack's.", "check_against_measurements": "This method missed its check: for six elements, differences between mean shifts were 0.32 V off, where 0.25 was allowed and predicting no change gives 0.44. That supports a large change's direction, and not its size. The other quantities are unchecked. No measured shift was compared for Lu.", "limits": "There is no silicon channel, gate metal or fixed charge, and the layer was put at the interface by hand. The potentials have no explicit long-range electrostatics. PET-MAD's energies favour large dipoles more than r²SCAN's do, so it probably exaggerates differences between layers. The slab's free faces can set its gap. The melt's height is fixed by an assumed volume for each oxide, which the added thickness mostly repeats.", "note": "This is one small glass. Its step scatters from glass to glass by 0.6 to 1.2 V, depending on the layer, so only the mean of many is a prediction. A state's shares are as the DFT code divides it among the atoms, and another division would give other shares.", "zero_of_the_shifts": "The blank only adds HfO₂ to HfO₂, which should shift nothing, yet its vacuum step lies 0.26 ± 0.05 V from that of the stack with no layer, for an unknown cause. So the zero of these shifts is unsure by about that much, and those from the blank were mostly more negative than the measured ones.", "threshold_shift_of_all_cells_V": {"mean": -0.294, "standard_error": 0.073, "cells": 128, "mean_from_the_stack_with_no_layer": -0.029}, "r2SCAN": {"vacuum_step_hafnia_less_silica_eV": -1.575, "slab_gap_eV": 4.032, "highest_filled_state_shares": {"Si": 0.02, "O": 0.86, "Hf": 0.01, "La": 0.0, "Lu": 0.12}, "lowest_empty_state_shares": {"Si": 0.0, "O": 0.4, "Hf": 0.59, "La": 0.01, "Lu": 0.0}, "threshold_shift_V": -0.257, "largest_force_left_eV_per_angstrom": 0.067, "dopants": {"La": {"effective_coordination_number": 5.28, "oxygen_bond_angstrom": 2.449, "share_of_its_oxygens_on_Si": 0.8, "share_of_its_oxygens_on_Hf": 0.2}, "Lu": {"effective_coordination_number": 5.26, "oxygen_bond_angstrom": 2.193, "share_of_its_oxygens_on_Si": 0.78, "share_of_its_oxygens_on_Hf": 0.35}}, "Si_O_Si_bridges": 37, "oxygens_on_one_Si": 23, "O_O_bonds": 0}, "structure_from_the_learned_potentials": {"cell_angstrom": [10.5, 10.5, 29.0], "elements": "Si O O O O Si O Si O O O O O O O O Si O O O O Si Si O Si Si Si Si O O O O O O O O O Si O O O Si Si O O O Si O Si Si Si Si O O Si O O O O O O O Si Si O O Si Si O Si O O Hf O O O Hf O O Hf O Hf Hf Hf O O O Hf Hf Hf O O O O O O O O O O O Hf O Hf Hf O O O Hf Hf O Hf O Hf O O O O O Hf Hf O O O O O Hf O O O O Hf Hf O Hf O O O O O O O Hf Hf La Lu Lu O Lu O O O O O O Lu O O O La O O Lu Lu", "tags": "11111001100110100000000001110111011111111100100110011011011010110000000121211111112121121212121212212222112111111121222221222111221221112222122211111111111111111111", "positions_angstrom": [[5.318, 7.556, 16.508], [4.679, 5.532, 11.383], [1.398, 5.986, 16.321], [2.237, 9.947, 12.46], [4.138, 0.091, 10.372], [8.188, 0.898, 6.723], [1.486, 5.811, 5.074], [2.723, 0.42, 11.255], [3.264, 0.504, 14.722], [5.612, 6.841, 7.07], [10.018, 4.666, 8.333], [5.734, 3.393, 10.341], [8.664, 3.23, 10.469], [2.063, 1.444, 7.694], [8.649, 9.33, 10.411], [3.98, 1.221, 5.745], [5.26, 0.381, 6.316], [0.76, 6.857, 7.389], [5.217, 0.581, 7.916], [10.128, 4.132, 5.827], [8.543, 2.496, 7.049], [6.962, 6.324, 7.869], [1.515, 7.2, 5.983], [6.756, 0.891, 5.911], [4.861, 9.972, 9.025], [1.96, 10.275, 14.065], [9.934, 2.22, 10.476], [0.908, 4.365, 16.311], [9.312, 0.175, 5.748], [3.216, 1.781, 11.994], [7.276, 5.21, 11.626], [3.729, 4.919, 13.974], [3.102, 7.544, 6.197], [9.648, 1.057, 11.588], [6.558, 0.644, 14.903], [0.794, 0.896, 14.211], [6.227, 9.355, 9.596], [0.943, 4.746, 11.034], [1.636, 0.266, 10.036], [10.198, 1.573, 9.025], [6.384, 5.672, 9.226], [6.148, 2.238, 14.963], [1.259, 4.335, 5.787], [4.125, 8.691, 8.331], [1.451, 5.574, 9.722], [7.865, 5.227, 7.003], [2.407, 1.551, 6.064], [8.6, 9.834, 13.19], [8.648, 4.346, 11.66], [0.943, 5.465, 8.21], [9.067, 4.085, 7.082], [7.735, 9.17, 9.06], [7.412, 3.026, 15.612], [0.387, 9.993, 7.613], [8.435, 10.382, 11.674], [0.731, 3.13, 10.852], [1.448, 0.438, 5.368], [7.051, 0.656, 11.567], [8.717, 3.622, 13.1], [7.754, 7.709, 8.302], [3.28, 7.194, 12.878], [8.077, 10.421, 8.068], [5.971, 4.934, 10.611], [3.527, 5.666, 12.526], [0.643, 8.482, 5.43], [5.111, 9.277, 5.991], [0.287, 9.986, 5.99], [4.492, 8.036, 6.875], [2.027, 2.975, 5.33], [0.948, 0.635, 8.614], [1.867, 4.512, 7.29], [2.124, 4.912, 12.079], [8.534, 9.719, 22.388], [8.881, 6.228, 20.287], [4.653, 9.712, 23.874], [6.096, 2.663, 20.053], [10.163, 1.009, 19.785], [0.874, 2.757, 19.985], [8.905, 9.82, 16.284], [2.55, 6.294, 18.21], [4.315, 8.603, 15.654], [4.938, 7.924, 19.841], [0.699, 0.958, 23.485], [2.213, 9.766, 18.802], [7.418, 0.97, 22.105], [6.36, 9.172, 16.767], [0.918, 8.322, 18.039], [5.95, 0.965, 23.498], [7.455, 6.125, 18.774], [3.291, 6.203, 22.394], [3.623, 9.785, 20.32], [1.844, 9.705, 23.912], [0.765, 4.083, 17.941], [4.653, 6.207, 23.875], [6.144, 6.181, 20.277], [1.845, 6.203, 23.912], [8.827, 1.178, 18.249], [7.098, 6.219, 23.926], [1.848, 2.704, 23.912], [5.88, 7.251, 18.078], [4.703, 4.463, 21.91], [0.701, 7.956, 23.489], [4.699, 0.96, 21.913], [0.7, 4.456, 23.488], [2.262, 2.639, 18.449], [6.317, 1.088, 18.044], [4.656, 2.715, 23.867], [8.724, 4.534, 18.31], [7.476, 2.779, 18.576], [10.128, 7.977, 19.734], [4.023, 6.43, 16.678], [5.013, 0.905, 19.745], [4.806, 2.355, 15.876], [10.198, 4.482, 19.735], [9.946, 0.97, 21.901], [3.568, 2.586, 20.134], [9.95, 7.964, 21.905], [4.703, 7.955, 21.916], [9.903, 9.719, 23.859], [5.95, 4.465, 23.5], [8.536, 6.219, 22.394], [3.589, 6.213, 20.16], [7.421, 7.967, 22.108], [7.099, 2.716, 23.92], [7.096, 9.717, 23.917], [8.822, 9.753, 20.057], [4.862, 4.436, 19.796], [6.115, 9.598, 19.619], [2.172, 0.955, 22.097], [9.904, 6.214, 23.867], [8.795, 2.76, 20.227], [8.534, 2.72, 22.389], [3.289, 9.706, 22.395], [0.835, 6.215, 19.535], [7.721, 9.906, 18.134], [3.623, 0.787, 18.157], [9.948, 4.467, 21.904], [2.176, 7.954, 22.104], [7.421, 4.472, 22.11], [2.172, 4.455, 22.099], [0.822, 9.704, 20.208], [9.906, 2.715, 23.861], [5.952, 7.963, 23.503], [3.289, 2.707, 22.39], [8.053, 5.235, 14.808], [4.786, 0.168, 16.267], [7.542, 8.923, 14.888], [5.567, 2.708, 13.509], [3.335, 2.777, 14.322], [9.976, 5.304, 11.505], [9.019, 7.286, 14.973], [1.533, 8.88, 14.866], [6.249, 4.47, 18.282], [2.092, 3.255, 16.083], [10.093, 4.121, 15.451], [2.94, 7.096, 14.903], [3.351, 4.421, 18.4], [3.435, 8.143, 18.455], [6.402, 6.95, 15.433], [9.25, 1.628, 14.354], [8.66, 7.841, 18.247], [1.085, 0.903, 18.249], [5.39, 1.837, 11.566], [10.376, 8.31, 16.142]]}, "structure_after_r2SCAN": {"cell_angstrom": [10.5, 10.5, 29.0], "elements": "Si O O O O Si O Si O O O O O O O O Si O O O O Si Si O Si Si Si Si O O O O O O O O O Si O O O Si Si O O O Si O Si Si Si Si O O Si O O O O O O O Si Si O O Si Si O Si O O Hf O O O Hf O O Hf O Hf Hf Hf O O O Hf Hf Hf O O O O O O O O O O O Hf O Hf Hf O O O Hf Hf O Hf O Hf O O O O O Hf Hf O O O O O Hf O O O O Hf Hf O Hf O O O O O O O Hf Hf La Lu Lu O Lu O O O O O O Lu O O O La O O Lu Lu", "tags": "11111001100110100000000001110111011111111100100110011011011010110000000121211111112121121212121212212222112111111121222221222111221221112222122211111111111111111111", "positions_angstrom": [[5.516, 7.512, 16.25], [4.676, 5.402, 11.225], [1.57, 5.961, 16.073], [2.337, 9.934, 12.374], [4.178, 0.113, 10.362], [8.188, 0.898, 6.723], [1.486, 5.811, 5.074], [2.774, 0.464, 11.213], [3.448, 0.484, 14.568], [5.612, 6.841, 7.07], [10.018, 4.666, 8.333], [5.859, 3.298, 10.252], [8.69, 3.19, 10.427], [2.063, 1.444, 7.694], [8.726, 9.288, 10.34], [3.98, 1.221, 5.745], [5.26, 0.381, 6.316], [0.76, 6.857, 7.389], [5.217, 0.581, 7.916], [10.128, 4.132, 5.827], [8.543, 2.496, 7.049], [6.962, 6.324, 7.869], [1.515, 7.2, 5.983], [6.756, 0.891, 5.911], [4.861, 9.972, 9.025], [2.116, 10.273, 13.969], [9.97, 2.206, 10.423], [1.116, 4.343, 16.076], [9.312, 0.175, 5.748], [3.297, 1.811, 11.968], [7.295, 5.15, 11.586], [3.835, 4.939, 13.832], [3.102, 7.544, 6.197], [9.758, 1.029, 11.528], [6.772, 0.683, 14.745], [0.959, 0.882, 14.156], [6.235, 9.356, 9.591], [0.946, 4.714, 11.012], [1.668, 0.305, 10.022], [10.185, 1.561, 8.971], [6.41, 5.64, 9.202], [6.324, 2.255, 14.895], [1.259, 4.335, 5.787], [4.125, 8.691, 8.331], [1.434, 5.587, 9.727], [7.865, 5.227, 7.003], [2.407, 1.551, 6.064], [8.788, 9.762, 13.07], [8.65, 4.263, 11.647], [0.943, 5.465, 8.21], [9.067, 4.085, 7.082], [7.74, 9.165, 9.041], [7.558, 2.973, 15.725], [0.387, 9.993, 7.613], [8.568, 10.349, 11.588], [0.773, 3.109, 10.762], [1.448, 0.438, 5.368], [7.174, 0.603, 11.522], [8.686, 3.494, 13.063], [7.754, 7.709, 8.302], [3.31, 7.156, 12.632], [8.077, 10.421, 8.068], [6.026, 4.846, 10.544], [3.556, 5.609, 12.366], [0.643, 8.482, 5.43], [5.111, 9.277, 5.991], [0.287, 9.986, 5.99], [4.492, 8.036, 6.875], [2.027, 2.975, 5.33], [0.948, 0.635, 8.614], [1.867, 4.512, 7.29], [2.141, 4.826, 12.05], [8.8, 9.726, 22.074], [9.122, 6.23, 19.986], [4.92, 9.719, 23.56], [6.343, 2.683, 19.672], [10.393, 1.04, 19.459], [1.124, 2.752, 19.709], [9.101, 9.794, 15.998], [2.77, 6.32, 17.966], [4.569, 8.555, 15.33], [5.182, 7.944, 19.542], [0.966, 0.964, 23.171], [2.441, 9.774, 18.531], [7.685, 0.977, 21.791], [6.573, 9.118, 16.516], [1.177, 8.285, 17.793], [6.217, 0.972, 23.184], [7.684, 6.14, 18.495], [3.558, 6.21, 22.08], [3.87, 9.785, 20.023], [2.111, 9.712, 23.598], [0.971, 4.069, 17.693], [4.92, 6.214, 23.562], [6.393, 6.187, 20.006], [2.112, 6.209, 23.599], [9.07, 1.192, 17.897], [7.365, 6.226, 23.612], [2.115, 2.711, 23.598], [6.086, 7.228, 17.814], [4.97, 4.469, 21.596], [0.968, 7.962, 23.175], [4.966, 0.967, 21.599], [0.967, 4.462, 23.174], [2.504, 2.642, 18.161], [6.55, 1.041, 17.746], [4.923, 2.721, 23.553], [8.949, 4.579, 17.956], [7.692, 2.796, 18.139], [10.379, 7.968, 19.441], [4.219, 6.413, 16.432], [5.266, 0.918, 19.44], [4.956, 2.324, 15.757], [10.409, 4.469, 19.427], [10.213, 0.976, 21.587], [3.828, 2.586, 19.84], [10.217, 7.971, 21.591], [4.97, 7.962, 21.602], [10.17, 9.726, 23.545], [6.216, 4.472, 23.186], [8.803, 6.225, 22.08], [3.832, 6.243, 19.86], [7.688, 7.974, 21.794], [7.366, 2.723, 23.606], [7.362, 9.723, 23.604], [9.065, 9.767, 19.731], [5.113, 4.441, 19.481], [6.366, 9.598, 19.342], [2.439, 0.962, 21.783], [10.171, 6.22, 23.553], [9.033, 2.777, 19.874], [8.801, 2.726, 22.076], [3.556, 9.713, 22.081], [1.066, 6.205, 19.274], [7.954, 9.914, 17.849], [3.853, 0.777, 17.889], [10.214, 4.474, 21.59], [2.443, 7.961, 21.79], [7.688, 4.479, 21.796], [2.439, 4.462, 21.785], [1.056, 9.715, 19.925], [10.173, 2.722, 23.547], [6.219, 7.969, 23.189], [3.556, 2.714, 22.076], [8.261, 5.154, 14.756], [4.994, 0.106, 16.042], [7.707, 8.795, 14.648], [5.777, 2.769, 13.44], [3.519, 2.779, 14.155], [9.984, 5.223, 11.545], [9.208, 7.214, 14.775], [1.726, 8.87, 14.75], [6.468, 4.52, 17.964], [2.311, 3.237, 15.898], [10.318, 4.017, 15.223], [3.1, 7.089, 14.676], [3.56, 4.437, 18.147], [3.684, 8.172, 18.151], [6.604, 6.862, 15.208], [9.387, 1.492, 14.359], [8.919, 7.833, 17.935], [1.315, 0.907, 17.956], [5.522, 1.786, 11.532], [10.546, 8.245, 15.949]]}, "run_times": ["melt and quench of 2 cells with the learned potential PET-MAD, 64 runs (164 atoms): 2,063 to 4,478 s each on 4 vCPUs (AMD EPYC, Intel Xeon).", "r²SCAN relaxation, 128 runs (164 atoms): 134 to 1,118 s each on 16 vCPUs (AMD EPYC, Intel Xeon).", "HSE06 single point, 4 runs (164 atoms): 460 to 933 s each on 16 vCPUs (AMD EPYC, Intel Xeon)."]}